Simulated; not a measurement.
{"molecule": "La(NMe2)2(OH)", "what": "The cross section and rate for the ionisation of bis(dimethylamido)(hydroxo)lanthanum by electrons, with its polarisability, in the gas", "formula": "C4H13LaN2O", "ligands": {"NMe2": "dimethylamido", "OH": "hydroxo"}, "about": "Each species is calculated as one molecule in vacuum, in its lowest form found. Molecules are chosen to fill series, and some have never been made.", "series": ["The ions of M(NMe2)2(OH), in the gas", "The ions of La(OH)X2, in the gas", "The ions of La(NMe2)2X, in the gas", "The ions of La(NMe2)₃₋ₙ(OH)ₙ, in the gas"], "method": {"structure": "The lowest form found of the neutral, a singlet, from starts that the learned potential OrbMol-v2 proposed. It was relaxed in ωB97X-D3(BJ), in PySCF.", "cross_section": "The binary-encounter-Bethe (BEB) model of Kim and Rudd (Phys. Rev. A 50, 3954), a formula with no fitted constant, on the binding and kinetic energies of Hartree–Fock orbitals from PySCF 2.15.1. Those are in def2-TZVP. The level with the largest share (76%) of the orbital that ωB97X-D3(BJ)'s ion lacks is moved to ωB97M-V's vertical ionisation energy, as is any that lies above that, and the others keep Hartree–Fock's energies, which are often too deep. The rates depend strongly on those levels, so they're rougher than the peak. It's the total over all the ions that a collision gives, but leaves out excitation followed by autoionisation. Orbitals of like energies are listed together. Atoms beyond Ne have that basis uncontracted, and SBKJC core potentials, after Huo and Kim (Chem. Phys. Lett. 319, 576). Ionisation from those cores is left out.", "on_G₀W₀'s_levels": "The same sum, on ωB97X-D3(BJ)'s orbitals in that basis, with their binding energies from PySCF's G₀W₀ (density-fitted, by analytic continuation), and with no level moved. Each estimates a band of the photoelectron spectrum, without spin–orbit coupling, though beyond about 20 eV a real band often breaks up into satellites. Levels that DFT puts deeper than 40 eV only keep DFT's energies, and are marked so. A level's make-up is Löwdin's, in the free atoms' orbitals.", "dipole_and_polarisability": "ωB97M-V without its VV10 term, in PySCF, with all electrons in x2c-TZVPPall and diffuse functions. The polarisability is the electronic part alone, from the dipole in small static fields."}, "checks_against_measurements": ["On 1 measured peak cross section of a transition metal's compound, BEB on Hartree–Fock's levels is off by 0.30 Å² (2.0%), but that is too few to judge. BEB on G₀W₀'s levels is off by 9.7%.", "The rates, and the cross sections away from the peak, aren't checked.", "On 23 measured first photoelectron bands of transition metals' compounds (mostly closed shells), G₀W₀ is off by a mean of 0.25 eV (2.6%) and at most 0.7 eV, which passes the limit of 5% that was set beforehand. Their deeper levels aren't checked.", "On 16 measured polarisabilities (of hydrides, halides, three metallocenes and OsO4), ωB97M-V is off by a mean of 0.31 Å³ (3.6%), which passes the limit of 6% that was set beforehand, as do its trends. It had no case like this one, so this counts as unchecked."], "vertical_ionisation_energy_eV": {"ωB97M-V": 7.3, "PBE0-D3(BJ)": 6.88, "r²SCAN-D4": 6.62, "B2GP-PLYP-D3(BJ)": 7.29, "CCSD(T)": 7.34}, "Hartree–Fock_orbitals_[binding_eV,kinetic_eV,electrons]": [[8.3, 39.1, 2, "moved to the ionisation energy"], [8.7, 37.2, 2], [10.6, 47.1, 2], [11.2, 42.1, 2], [12.1, 53.0, 4], [13.2, 34.5, 2], [13.5, 34.2, 2], [14.1, 27.1, 4], [15.5, 40.4, 2], [15.8, 34.2, 4], [16.0, 34.1, 2], [16.2, 25.5, 4], [16.7, 31.1, 2], [21.6, 39.2, 4], [25.2, 36.4, 4], [26.9, 28.2, 4], [27.1, 24.2, 2], [31.5, 44.5, 4], [34.0, 68.4, 2], [47.8, 17.0, 2], [305.7, 436.0, 8], [421.6, 601.9, 4], [557.4, 794.4, 2]], "BEB_cross_section_Å²": {"8 eV": 0.169, "10 eV": 0.898, "12 eV": 1.87, "15 eV": 4.01, "20 eV": 8.72, "30 eV": 15.6, "50 eV": 21.7, "70 eV": 23.1, "100 eV": 22.7, "200 eV": 18.1, "500 eV": 10.7, "1000 eV": 6.48}, "its_peak": {"eV": 76, "Å²": 23.2}, "BEB_rate_coefficient_for_Maxwellian_electrons_m³_per_s": {"kT = 2 eV": {"value": 1.1e-15, "with_the_methods'_highest_and_lowest_ionisation_energies": [1.1e-15, 1.5e-15]}, "kT = 3 eV": {"value": 6.5e-15, "with_the_methods'_highest_and_lowest_ionisation_energies": [6.4e-15, 7.8e-15]}, "kT = 5 eV": {"value": 3.5e-14, "with_the_methods'_highest_and_lowest_ionisation_energies": [3.5e-14, 3.8e-14]}, "kT = 10 eV": {"value": 1.6e-13, "with_the_methods'_highest_and_lowest_ionisation_energies": [1.6e-13, 1.7e-13]}}, "on_G₀W₀'s_levels": {"G₀W₀_levels_[binding_eV,kinetic_eV,electrons,make-up]": [[7.4, 40.1, 2, "72% N 2p"], [7.8, 37.6, 2, "65% N 2p"], [9.5, 51.6, 2, "36% N 2p, 34% O 2p"], [10.0, 43.5, 2, "51% N 2p"], [10.4, 54.7, 2, "90% O 2p"], [10.7, 49.2, 2, "58% O 2p"], [12.4, 34.8, 2, "51% C 2p, 32% H 1s"], [12.7, 34.5, 2, "50% C 2p, 31% H 1s"], [13.4, 27.8, 4, "59% C 2p, 38% H 1s"], [14.2, 49.7, 2, "45% O 2p"], [14.6, 34.6, 4, "46% C 2p, 23% N 2p"], [14.8, 31.0, 2, "49% C 2p, 25% H 1s"], [14.9, 25.8, 4, "54% C 2p, 26% H 1s"], [15.4, 28.7, 2, "46% C 2p, 25% H 1s"], [19.2, 40.4, 4, "32% H 1s, 26% C 2p"], [22.3, 37.6, 4, "48% C 2s, 32% H 1s"], [24.3, 29.8, 2, "68% La 5p"], [24.3, 33.9, 2, "69% La 5p"], [24.9, 24.3, 2, "99% La 5p"], [26.6, 47.1, 2, "38% N 2s, 25% C 2s"], [26.9, 40.8, 2, "37% N 2s, 20% C 2s"], [29.0, 63.7, 2, "64% O 2s"], [43.0, 17.2, 2, "96% La 5s", "DFT's"], [279.7, 435.6, 8, "99% C 1s", "DFT's"], [390.6, 601.4, 4, "100% N 1s", "DFT's"], [521.1, 793.9, 2, "100% O 1s", "DFT's"]], "BEB_cross_section_Å²": {"8 eV": 0.168, "10 eV": 1.14, "12 eV": 2.65, "15 eV": 5.45, "20 eV": 11.1, "30 eV": 18.9, "50 eV": 25.3, "70 eV": 26.6, "100 eV": 25.8, "200 eV": 20.4, "500 eV": 11.9, "1000 eV": 7.19}, "its_peak": {"eV": 72, "Å²": 26.6}, "BEB_rate_coefficient_for_Maxwellian_electrons_m³_per_s": {"kT = 2 eV": 1.5e-15, "kT = 3 eV": 8.6e-15, "kT = 5 eV": 4.5e-14, "kT = 10 eV": 2e-13}, "agreement": "Its first level, at 7.44 eV, is 2% above ωB97M-V's vertical ionisation energy. Its peak is 15% above that on Hartree–Fock's levels, and its rate at kT = 3 eV is 32% above theirs."}, "in_ωB97M-V": {"dipole_moment_D": 0.25, "mean_polarisability_Å³": 18.6}, "atoms_in_ωB97X-D3(BJ)_Å": "La 0.000 0.000 0.000; C 0.447 0.491 -3.067; N 1.014 -0.368 -2.045; C 2.055 -1.209 -2.588; H -0.017 -0.077 -3.901; H 1.195 1.173 -3.523; H -0.351 1.136 -2.643; H 2.894 -0.621 -3.019; H 1.686 -1.873 -3.398; H 2.483 -1.858 -1.805; C 1.759 -2.118 1.497; N 0.700 -1.193 1.837; C 0.355 -1.251 3.239; H 2.706 -1.919 2.044; H 1.493 -3.178 1.690; H 2.005 -2.050 0.415; H -0.455 -0.537 3.467; H 0.004 -2.258 3.549; H 1.213 -0.999 3.898; O -1.584 1.519 0.191; H -2.256 2.198 0.149", "run_times": ["ωB97X-D3(BJ) relaxations of a neutral species, with its vibrations, and its single points in four functionals and with spin–orbit coupling, and its ions at that structure, its Hartree–Fock orbitals and its dipole in small fields, in PySCF (21 atoms): 1,604 s on 8 vCPUs (AMD EPYC).", "ωB97X-D3(BJ) single points of a neutral and its cation, with the neutral's Hartree–Fock orbitals and G0W0 levels, in PySCF (21 atoms): 196 s on 8 vCPUs (Intel Xeon)."]}